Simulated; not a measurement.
{"formula": "Co2ZrGe", "space_group": "Fm-3m", "property": "Bader charges", "method": {"name": "r²SCAN, with Bader's analysis of the density", "program": "our DFT code", "known_error": "In our tests on over 100 crystals, our DFT code's and VASP's mean charges of an element differed by 0.01 e in the median, and by about 0.3 e at most, in perchlorates, where our DFT code's match a calculation with all the electrons."}, "notes": ["A Bader charge is not an oxidation state: in a salt it's usually smaller, and in an alloy it also counts how the atoms share the space.", "Our own script averages the atoms' charges, and gives any maximum of the density on a bond between two like atoms of a non-metal or metalloid to those atoms.", "Electrons between the atoms, as in an electride, count as an atom's unless the density has a maximum there.", "The remaining notes are on the crystal's structure and ground state.", "r²SCAN puts the magnetic metals Cr, Fe and Co too low in energy beside many of their compounds, so one that has been made can seem unstable, most of all where that element is among its competing phases.", "r²SCAN can give a metal moments that are too large, or that the real one lacks, and can choose the wrong order."], "structure": {"cell": {"a": 6.036}, "sites": [["Co", "8c", 0.25, 0.25, 0.25], ["Zr", "4a", 0, 0, 0], ["Ge", "4b", 0.5, 0.5, 0.5]], "relaxed_in": "r²SCAN", "starting_structure": "a calculated one from the Alexandria database"}, "values": {"mean_charges_e": {"Co": -0.48, "Zr": 1.45, "Ge": -0.5}, "mean_basin_volumes_Å3": {"Co": 13.2, "Zr": 12.5, "Ge": 16.1}}, "ground_state": {"method": "r²SCAN", "program": "our DFT code", "energy_above_hull_meV_per_atom": 87, "magnetic_order": "ferromagnetic"}, "run_times": {"this_property": ["Our DFT code, r²SCAN single point with Bader charges (4 atoms, 16×16×16 k-mesh, spin-polarised): 37 s on 4 vCPUs (Intel Xeon)."]}}